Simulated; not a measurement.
{"formula": "Rb3CrBr6", "space_group": "R-3c", "property": "magnetic ordering temperature, exchange couplings and magnons", "method": {"name": "r²SCAN+U+rVV10 (U = 1 eV on Cr) fit to collinear orders' energies, with a classical Monte Carlo", "program": "The DFT code and UppASD 6.0.2", "known_error": "On oxides and fluorides with a U it was mostly too low, and came within a quarter of the measured ordering temperature for 7 of 9 in our first test but only 1 of 11 in a second, where it gave 0.1 to 2 times the measured one, and it was far too high for a ferromagnetic iodide."}, "notes": ["These values belong to the calculated collinear order, which may well not be the real one, and another order would have others.", "The couplings are from the energies of collinear orders, with the relaxed crystal held. 10 runs were made, in cells of up to 40 atoms. The k-meshes have 8 to 27 points.", "The Curie–Weiss temperature is much rougher than an ordering temperature, and can have the wrong sign where couplings compete.", "A coupling's neighbours are the number of such pairs that an atom of its first site has, on average.", "With the same couplings, quantum spins S would have mean-field and Curie–Weiss temperatures (S + 1)/S times as large as these classical ones.", "With a U the couplings and magnons may still be too strong. Classical spins order too low, which can hide that in the temperature.", "The remaining notes are on the crystal's structure and ground state.", "In our tests on five chlorides and bromides, the gap in r²SCAN with a U was up to 1.5 eV too narrow.", "r²SCAN+U+rVV10 can choose the wrong magnetic order, or give one to a crystal that really has none."], "caution": "Some of these results are doubtful; see the notes after them.", "structure": {"cell": {"a": 12.679, "c": 15.073}, "sites": [["Rb", "18e", 0.3671, 0, 0.25], ["Cr", "6b", 0, 0, 0], ["Br", "36f", 0.0214, 0.1716, 0.4008]], "relaxed_in": "r²SCAN+U+rVV10 (U = 1 eV on Cr)", "starting_structure": "a calculated one from the Alexandria database"}, "values": {"curie_temperature_K": 1.1, "mean_field_temperature_K": 1.6, "curie_weiss_temperature_K": 1.6, "model_keeps_the_order": true, "magnon_bandwidth_meV": 0.53, "mean_spins_with_what_they_induce_μB": {"Cr": 3.0}, "chief_couplings": [{"pair": "Cr–Cr", "distance_Å": 7.54, "neighbours": 2, "J_meV": -0.06}, {"pair": "Cr–Cr", "distance_Å": 7.74, "neighbours": 6, "J_meV": 0.05}, {"pair": "Cr–Cr", "distance_Å": 8.88, "neighbours": 6, "J_meV": 0.04}]}, "ground_state": {"method": "r²SCAN+U+rVV10", "program": "dft", "energy_above_hull_meV_per_atom": 18, "magnetic_order": "ferromagnetic", "kind_of_order_is_decided_in_this_method": false}, "notes_on_the_results": {"notes": ["They are fitted to E = −Σ J e·e over pairs of unit vectors, so a positive J favours parallel spins. There are 3 couplings, out to 8.9 Å, which take in those of longer bonds. The fit misses the energies by 0.00 meV per spin, where those energies span 0.35 meV per spin.", "All of one atom's couplings add up to: Cr +0.41 meV.", "In the model this order is stable against every small turn, so no spiral, canting or other order lies lower.", "The order's stiffness depends on distant couplings, which stand in for all longer ones, so the Monte Carlo's figure is rough.", "The magnons are from linear spin-wave theory without anisotropy, and the stiffness D of ħω = Dq² is 1.9 meV Å², the geometric mean of three principal values that run from 0.31 to 4.7. That is an exchange stiffness A of 0.01 pJ/m. But the long waves depend too much on distant couplings for that to be given as a value.", "The remaining notes are on the crystal's structure and ground state.", "The magnetic order is undecided, since the lowest states are too close to rank with confidence. The spins lie 7.5 Å or more apart and hardly couple, so they would be paramagnetic at all but the lowest temperatures."]}, "run_times": {"this_property": ["r²SCAN+U+rVV10 single point, 10 runs (spin-polarised): from 11 s (20 atoms, 3×3×3 k-mesh) to 63 s (40 atoms, 12 k-points) on 16 vCPUs, summing to 3.6 min.", "UppASD, classical Heisenberg Monte Carlo temperature scan with the model's ground state and spin waves (2 spins and 14 couplings per cell, supercells of some thousands of spins): 20 s on 16 vCPUs (AMD EPYC).", "Together these used 63 vCPU-minutes."]}}